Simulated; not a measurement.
{"film": "organosilicate glass (SiCOH) with two methyl groups to three Si", "guest": "Cr", "method": "Plane-wave PAW DFT in our DFT code, at Γ, in fixed periodic cells with one added atom of the guest. Many starts were proposed by a learned potential, and r²SCAN found every structure here, with a cutoff of 330 eV, coarse grids and a held total spin. Energies are single points at those structures, with a free spin and the program's search for lower electronic states, in r²SCAN, r²SCAN+rVV10 and PBEsol at 570 eV, and in HSE06 and DD-PBE0 at 510 eV. (The cutoffs are smooth, and the program's warnings quote their upper ends, 10% higher.) Another method may prefer another site, spin or path than r²SCAN's. DD-PBE0 is PBE0 with 1/ε∞ of exact exchange, here 0.48. A full shell with a wide gap was tested for a magnetic state only in r²SCAN. There is no spin–orbit coupling, and no thermal or zero-point term. A cell's highest filled and lowest empty Kohn–Sham levels are given where they lie at the guest, shifted for its images, which can put them outside the gap.", "cells": "The film is modelled by 5 periodic cells, with no surface, which were chosen from 12 for a low energy and a wide gap. Each was built from chosen groups, with no dangling bond, by Wooten, Winer and Weaire's bond switching on our own rough springs, at a chosen 1.45 g/cm³, so its chemistry is assumed, and a deposited film has more defects. The learned potential PET-MAD-S 1.6 then relaxed each, with or without a brief anneal, and kept whichever of 50 or more local disturbances lowered it, and r²SCAN+rVV10 relaxed it to zero stress. This record uses 4 of them.", "check_against_measurements": "We found no measured energy of solution or charge level to check these against. Ten ions' bonds in silica, two silicate glasses and As₂Se₃ were a mean of 3.7% from those in X-ray absorption, and mostly too long, which missed our mark of 3%. The measured ions have compensating charges nearby, which these lack, and six are in a glass of another composition.", "known_errors": "Cells scatter by a median 0.14 eV, and in 10 trials another seed's first search moved the stablest energy by a mean of 0.15 eV (each about 6% of a typical one), and at worst by 0.65 eV. In cells four times as large, 9 energies at charge +1 moved by a mean of 0.02 eV (about 1%), 16 at +2 by 0.10 eV (2%), and 10 at higher charges by 0.25 eV (5%), and at worst by 0.53 eV. About a tenth of charged sites have a potential that is centred away from the guest, and can be further off. VASP's r²SCAN, at the same structures, differed from 21 energies of solution by a mean of 0.04 eV (1.5%). A search twice as hard found a site over 0.1 eV lower for 16 of 81 charges, and ended that much higher for 3. Real films have rarer and deeper sites, and other defects, than a few small cells do, and their density may differ.", "film_alone": {"atoms_in_a_cell": {"Si": 27, "C": 18, "O": 45, "H": 54}, "density_g_per_cm3": 1.6, "r²SCAN_permittivity_at_Γ_as_a_median_of_three_cells": {"static": 3.08, "optical": 2.09}, "gap_at_Γ_eV": {"r²SCAN": 6.3, "r²SCAN+rVV10": 6.16, "PBEsol": 5.66, "HSE06": 7.13, "DD-PBE0": 9.95}}, "definitions": "An energy of solution is that of moving one atom from its own crystal (antiferromagnetic bcc Cr, relaxed in each semilocal method on a dense mesh), or from the vacuum, to the lowest site found in a cell. Any electrons go to or from the middle of that method's gap. A real contact sets another Fermi level, and each eV higher adds the charge × 1 eV, so a negative energy needn't mean that the metal dissolves. A charge is the whole cell's, and needn't be the guest's oxidation state. Its images are corrected by Kumagai and Oba's scheme. Charges from 0 to +2 were tried. A learned potential relaxed over 100 starts in a cell, in its voids and its bonds, and at each charge r²SCAN relaxed the lowest few and some others. The guest replaces no atom, so a slow reaction with the film could end lower. A charge has values only if r²SCAN leaves no loose electron, hole or spin in the film in at least half of the cells, though the film's own bonds may take up or give a pair of electrons. A level under 0 or over the gap lies in a band. Two of the film's atoms count as bonded up to 0.33 Å over their covalent radii's sum, unless both are Si, Ge, B or P and they share two or more N, O or C neighbours. A bond is listed as broken or made only if their distance also changes by over 0.5 Å, and a metal's contacts with metals, Si or Ge aren't listed.", "stablest_charge_at_mid-gap": {"r²SCAN": "+1", "r²SCAN+rVV10": "+1", "PBEsol": "+1", "HSE06": "+1", "DD-PBE0": "+1"}, "its_mean_energy_of_solution_eV": {"from_its_crystal": {"r²SCAN": 1.95, "r²SCAN+rVV10": 1.87, "PBEsol": 3.03}, "from_the_free_atom": {"r²SCAN": -1.54, "r²SCAN+rVV10": -1.88, "PBEsol": -1.71, "HSE06": -1.56, "DD-PBE0": -1.94}}, "references'_moments_μB": {"the_free_atom": 6.0, "an_atom_of_its_crystal": {"r²SCAN": 2.4, "r²SCAN+rVV10": 2.4, "PBEsol": 0.0}}, "mean_charge_levels_over_the_valence_edge_eV": {"r²SCAN": {"+2/+1": 1.93, "+1/0": 3.93}, "r²SCAN+rVV10": {"+2/+1": 1.94, "+1/0": 3.92}, "PBEsol": {"+2/+1": 1.81, "+1/0": 3.42}, "HSE06": {"+2/+1": 2.69, "+1/0": 4.77}, "DD-PBE0": {"+2/+1": 4.56, "+1/0": 6.64}}, "methods_agree_on": {"the_stablest_charge": true, "the_sign_from_its_crystal": true, "the_sign_from_the_free_atom": true}, "by_charge": {"0": {"mean_from_its_crystal_eV": {"r²SCAN": 2.73, "r²SCAN+rVV10": 2.71, "PBEsol": 3.62}, "mean_from_the_free_atom_eV": {"r²SCAN": -0.76, "r²SCAN+rVV10": -1.03, "PBEsol": -1.12, "HSE06": -0.36, "DD-PBE0": -0.27}, "r²SCAN_lowest_sites": {"cell 1": {"from_its_crystal_eV": 2.7, "film's_bonds_changed": {"broken": {"C–H": 1}}, "neighbours_Å": "H 1.66, C 2.10, O 2.23, O 2.42, O 2.45", "guest's_Bader_charge_e": 1.13, "cell's_moment_μB": 4.0, "guest's_Hirshfeld_moment_μB": 3.78, "highest_filled_level": {"over_the_film's_valence_edge_eV": 3.75, "share_on_the_guest": 0.79}, "lowest_empty_level": {"over_the_film's_valence_edge_eV": 6.17, "share_on_the_guest": 0.46}, "atoms_within_3.6_Å_of_the_guest_xyz": "H -0.57 -1.49 0.47; C -1.78 1.11 0.20; O 1.94 -0.77 -0.79; O 1.33 1.64 -1.18; O 0.17 1.25 2.10; H -1.85 1.86 -0.58; H -2.66 0.47 0.17; Si 1.94 0.34 -2.01; Si -1.40 1.74 1.84; H -0.23 -0.17 -3.04; H -0.17 -2.82 -1.87; Si 2.83 -1.96 -0.03; C 0.81 -0.15 -3.38"}, "cell 2": {"from_its_crystal_eV": 2.69, "film's_bonds_changed": {"broken": {"C–H": 1}}, "neighbours_Å": "H 1.66, C 2.09, O 2.20, O 2.32", "guest's_Bader_charge_e": 1.11, "cell's_moment_μB": 4.0, "guest's_Hirshfeld_moment_μB": 3.84, "highest_filled_level": {"over_the_film's_valence_edge_eV": 3.34, "share_on_the_guest": 0.87}, "lowest_empty_level": {"over_the_film's_valence_edge_eV": 6.29, "share_on_the_guest": 0.38}, "atoms_within_3.6_Å_of_the_guest_xyz": "H -1.11 0.48 1.13; C -1.23 -1.37 -0.99; O 1.66 1.09 0.96; O 1.99 -0.19 -1.17; H -0.78 -1.61 -1.96; H -2.24 -0.97 -1.16; Si 2.86 0.72 -0.09; Si -1.23 -2.80 0.11; O 0.28 -2.99 0.77; Si 1.35 2.11 2.22; Si 2.44 -1.50 -2.11"}, "cell 3": {"from_its_crystal_eV": 2.71, "film's_bonds_changed": {"broken": {"C–H": 1}}, "neighbours_Å": "H 1.67, C 2.09, O 2.23, O 2.24", "guest's_Bader_charge_e": 1.12, "cell's_moment_μB": 4.0, "guest's_Hirshfeld_moment_μB": 3.83, "highest_filled_level": {"over_the_film's_valence_edge_eV": 3.28, "share_on_the_guest": 0.84}, "lowest_empty_level": {"over_the_film's_valence_edge_eV": 6.05, "share_on_the_guest": 0.48}, "atoms_within_3.6_Å_of_the_guest_xyz": "H 0.98 -1.17 0.66; C -0.03 1.31 1.63; O -0.60 -1.07 -1.87; O -0.83 1.40 -1.54; H -0.02 0.69 2.53; H 0.93 1.85 1.62; Si -1.38 0.23 -2.56; Si -1.38 2.50 1.70; Si 0.40 -2.27 -2.43; Si -0.99 3.01 -1.20; H 3.28 0.29 -0.96; H 1.00 -3.29 -0.30; O -1.78 3.09 0.20; H 1.32 3.30 -0.42"}, "cell 4": {"from_its_crystal_eV": 2.8, "film's_bonds_changed": {"broken": {"Si–O": 1}}, "neighbours_Å": "O 1.83, O 2.19, O 2.36, Si 2.43, O 2.48", "guest's_Bader_charge_e": 1.14, "cell's_moment_μB": 4.0, "guest's_Hirshfeld_moment_μB": 3.64, "highest_filled_level": {"over_the_film's_valence_edge_eV": 3.29, "share_on_the_guest": 0.78}, "lowest_empty_level": {"over_the_film's_valence_edge_eV": 5.48, "share_on_the_guest": 0.64}, "atoms_within_3.6_Å_of_the_guest_xyz": "O -0.29 1.73 0.53; O 0.23 -1.39 -1.67; O 1.90 0.46 -1.33; Si -0.03 -0.64 2.34; O -2.08 -0.38 -1.29; Si 1.76 -0.94 -2.13; H 2.56 -0.70 1.25; Si -1.35 -1.55 -2.18; Si -0.62 3.04 1.36; O -1.59 -0.89 2.89; Si -3.44 -0.16 -0.36; O 0.53 0.51 3.40; Si 2.62 1.95 -1.22; O 0.80 -2.02 2.75"}}}, "+1": {"mean_from_its_crystal_eV": {"r²SCAN": 1.95, "r²SCAN+rVV10": 1.87, "PBEsol": 3.03}, "mean_from_the_free_atom_eV": {"r²SCAN": -1.54, "r²SCAN+rVV10": -1.88, "PBEsol": -1.71, "HSE06": -1.56, "DD-PBE0": -1.94}, "r²SCAN_lowest_sites": {"cell 1": {"from_its_crystal_eV": 1.99, "charge_correction_in_that_eV": 0.52, "film's_bonds_changed": "none", "neighbours_Å": "O 2.08, O 2.15, O 2.44", "guest's_Bader_charge_e": 0.92, "cell's_moment_μB": 5.0, "guest's_Hirshfeld_moment_μB": 4.5, "highest_filled_level": {"over_the_film's_valence_edge_eV": 2.64, "share_on_the_guest": 0.78}, "atoms_within_3.6_Å_of_the_guest_xyz": "O -0.57 0.36 -1.96; O 0.48 -0.71 1.97; O -1.96 -0.30 1.43; H 0.76 2.14 0.94; O 0.01 -2.11 -1.60; Si -0.95 -0.35 2.72; Si -0.16 -1.04 -2.81; Si 1.58 -1.94 1.75; H 2.35 2.06 0.15; O 0.86 -2.98 0.74; Si -0.85 1.90 -2.46; O 2.82 -1.24 1.01; C 1.78 2.54 0.95; H -3.23 0.09 -1.32; Si 0.81 -3.35 -0.85; O -1.94 2.58 -1.49; O -0.87 1.16 3.26"}, "cell 2": {"from_its_crystal_eV": 2.02, "charge_correction_in_that_eV": 0.5, "film's_bonds_changed": "none", "neighbours_Å": "O 2.10, O 2.15, O 2.58", "guest's_Bader_charge_e": 0.9, "cell's_moment_μB": 5.0, "guest's_Hirshfeld_moment_μB": 4.58, "highest_filled_level": {"over_the_film's_valence_edge_eV": 2.07, "share_on_the_guest": 0.81}, "atoms_within_3.6_Å_of_the_guest_xyz": "O -0.20 -1.70 -1.22; O -0.01 1.79 1.19; O 1.36 1.98 -0.94; H -1.62 -0.61 2.15; O 2.31 -1.38 -0.84; Si 0.89 2.89 0.32; Si 1.30 -2.23 -1.79; Si -1.77 -1.91 -1.82; Si -1.19 1.82 2.40; C -1.36 0.08 2.96; H 0.09 -3.14 1.18; O -2.79 -1.78 -0.57; H -0.43 -0.25 3.41; H -2.23 0.34 -2.65"}, "cell 3": {"from_its_crystal_eV": 1.93, "charge_correction_in_that_eV": 0.51, "film's_bonds_changed": "none", "neighbours_Å": "O 2.06, O 2.07", "guest's_Bader_charge_e": 0.9, "cell's_moment_μB": 5.0, "guest's_Hirshfeld_moment_μB": 4.57, "highest_filled_level": {"over_the_film's_valence_edge_eV": 1.7, "share_on_the_guest": 0.78}, "atoms_within_3.6_Å_of_the_guest_xyz": "O 0.70 0.51 -1.87; O -0.82 -0.73 1.75; H 1.09 2.07 1.29; H 1.34 -2.46 -1.05; Si -2.10 -1.72 1.27; O -1.48 1.80 -1.90; H 2.66 -1.46 -0.40; O -1.56 -2.63 0.07; Si 0.03 1.94 -2.47; Si 1.81 -0.54 -2.54; C 2.21 -1.85 -1.31; Si -0.60 -0.10 3.30; O -3.27 -0.75 0.79"}, "cell 4": {"from_its_crystal_eV": 1.86, "charge_correction_in_that_eV": 0.5, "film's_bonds_changed": "none", "neighbours_Å": "O 2.07, O 2.11, O 2.60", "guest's_Bader_charge_e": 0.89, "cell's_moment_μB": 5.0, "guest's_Hirshfeld_moment_μB": 4.6, "highest_filled_level": {"over_the_film's_valence_edge_eV": 2.02, "share_on_the_guest": 0.82}, "atoms_within_3.6_Å_of_the_guest_xyz": "O 0.79 -1.30 -1.40; O -0.78 1.51 1.25; O 1.24 2.28 -0.04; Si 0.30 2.78 1.16; O 2.08 0.87 -2.03; H -3.02 -0.45 0.31; H -2.32 -1.07 1.81; Si 2.14 -0.74 -2.24; Si -0.08 -2.70 -1.76; O -0.81 -3.11 -0.38; C -2.96 -0.29 1.39; Si -2.35 1.38 1.84; Si 2.24 2.31 -1.33"}}}, "+2": {"mean_from_its_crystal_eV": {"r²SCAN": 3.17, "r²SCAN+rVV10": 3.01, "PBEsol": 4.06}, "mean_from_the_free_atom_eV": {"r²SCAN": -0.32, "r²SCAN+rVV10": -0.74, "PBEsol": -0.69, "HSE06": -0.69, "DD-PBE0": -1.52}, "r²SCAN_lowest_sites": {"cell 1": {"from_its_crystal_eV": 3.15, "charge_correction_in_that_eV": 2.04, "film's_bonds_changed": "none", "neighbours_Å": "O 2.02, O 2.03, O 2.04, O 2.05", "guest's_Bader_charge_e": 1.49, "cell's_moment_μB": 4.0, "guest's_Hirshfeld_moment_μB": 3.71, "highest_filled_level": {"over_the_film's_valence_edge_eV": -1.05, "share_on_the_guest": 0.81}, "lowest_empty_level": {"over_the_film's_valence_edge_eV": 1.28, "share_on_the_guest": 0.76}, "atoms_within_3.6_Å_of_the_guest_xyz": "O 0.64 -0.49 1.85; O -0.12 0.77 -1.88; O -1.51 0.48 1.29; O 0.77 -1.42 -1.25; Si -0.67 0.12 2.70; Si 0.50 -0.59 -2.69; H 0.97 2.58 0.84; Si 1.98 -1.54 1.89; O 1.48 -2.73 0.90; Si 1.43 -2.92 -0.72; Si -0.40 2.34 -2.41; H -3.22 -0.83 -0.71; Si -3.13 0.89 1.01; O 3.15 -0.71 1.15; H -3.02 0.78 -1.45; H 2.57 2.41 0.07; C -3.52 0.22 -0.65"}, "cell 2": {"from_its_crystal_eV": 2.99, "charge_correction_in_that_eV": 2.04, "film's_bonds_changed": "none", "neighbours_Å": "O 2.06, O 2.07, O 2.09, O 2.13, O 2.52", "guest's_Bader_charge_e": 1.51, "cell's_moment_μB": 4.0, "guest's_Hirshfeld_moment_μB": 3.68, "highest_filled_level": {"over_the_film's_valence_edge_eV": -0.63, "share_on_the_guest": 0.83}, "lowest_empty_level": {"over_the_film's_valence_edge_eV": 1.53, "share_on_the_guest": 0.78}, "atoms_within_3.6_Å_of_the_guest_xyz": "O 1.11 0.58 -1.63; O -0.66 -0.97 1.71; O -1.74 -0.38 -1.10; O 2.01 0.37 0.62; O -0.31 2.08 1.39; Si 2.45 1.17 -0.79; O 1.04 -2.59 0.63; Si 0.57 -2.08 2.10; O -2.32 1.98 -0.27; Si -1.43 -1.65 -2.20; O -0.71 -2.78 -1.29; Si -1.96 2.18 1.31; Si -3.01 0.71 -1.00; Si 2.46 0.22 2.23; Si 0.99 -0.07 -3.19; O -2.55 0.84 2.03; O -0.33 -0.99 -3.20; Si -2.04 -0.58 2.62; O 1.76 -1.15 2.71; Si 0.72 -3.39 -0.77"}, "cell 3": {"from_its_crystal_eV": 3.37, "charge_correction_in_that_eV": 2.0, "film's_bonds_changed": "none", "neighbours_Å": "O 2.00, O 2.02, O 2.06, O 2.07", "guest's_Bader_charge_e": 1.47, "cell's_moment_μB": 4.0, "guest's_Hirshfeld_moment_μB": 3.72, "highest_filled_level": {"over_the_film's_valence_edge_eV": -1.44, "share_on_the_guest": 0.87}, "lowest_empty_level": {"over_the_film's_valence_edge_eV": 1.6, "share_on_the_guest": 0.75}, "atoms_within_3.6_Å_of_the_guest_xyz": "O 1.67 1.09 0.19; O -0.02 -0.21 -2.01; O 0.05 0.61 1.97; O -1.75 -0.99 -0.49; Si -1.68 -0.45 -2.08; Si 1.57 1.37 1.85; O -1.78 -1.18 2.04; H -2.00 1.83 -1.34; Si -2.39 -1.95 0.75; Si -0.79 -0.41 3.06; Si 2.30 1.85 -1.21; Si 1.41 -0.47 -2.90; O 2.43 0.61 -2.24; C -2.44 1.21 -2.13; O 1.10 2.83 -1.67; H -0.84 3.46 0.40"}, "cell 4": {"from_its_crystal_eV": 3.17, "charge_correction_in_that_eV": 1.97, "film's_bonds_changed": "none", "neighbours_Å": "O 2.01, O 2.02, O 2.06, O 2.06, O 2.57", "guest's_Bader_charge_e": 1.48, "cell's_moment_μB": 4.0, "guest's_Hirshfeld_moment_μB": 3.68, "highest_filled_level": {"over_the_film's_valence_edge_eV": -0.85, "share_on_the_guest": 0.87}, "lowest_empty_level": {"over_the_film's_valence_edge_eV": 1.61, "share_on_the_guest": 0.76}, "atoms_within_3.6_Å_of_the_guest_xyz": "O 0.35 -1.49 -1.30; O -0.30 1.07 1.68; O -1.84 -0.74 -0.53; O 1.97 0.22 -0.58; O 0.55 -1.31 2.14; Si 1.91 -1.05 -1.67; Si -1.26 -1.86 -1.65; Si -0.19 -0.09 2.91; O 1.55 2.70 -1.13; Si 2.75 1.73 -0.66; H 2.76 -0.64 1.75; Si -3.35 -0.22 0.06; Si -0.59 2.74 1.96; O -3.14 1.36 0.30"}}}}, "doubts": ["The cells are too small for a higher charge, which may be stabler."], "run_times": ["the guest's starting places, by geometry alone, 4 runs: 13 to 16 s each on 4 vCPUs (AMD EPYC 9755).", "relaxations with a learned potential, and not DFT, 24 runs (145 atoms): 7 to 35 s each on one shared H100.", "relaxations at each charge, in r²SCAN at the searches' cutoff, in our DFT code, 4 runs (145 atoms): 207 to 263 s each on one H100.", "single points in r²SCAN, then r²SCAN+rVV10, then PBEsol, with the search for lower states, in our DFT code, 16 runs (144 to 145 atoms): 49 to 355 s each on 8 vCPUs (AMD EPYC, AMD EPYC 9755).", "single points in HSE06, then DD-PBE0, with the search for lower states, in our DFT code, 4 runs (144 atoms): 18 to 22 s each on one H200.", "single points in HSE06, then DD-PBE0, with the search for lower states, in our DFT code, 12 runs (145 atoms): 30 to 56 s each on one H100.", "relaxations of the film with the guest taken out, in r²SCAN at the searches' cutoff, in our DFT code, 4 runs (144 atoms): 236 to 396 s each on 4 vCPUs (AMD EPYC 9755).", "single points in r²SCAN, with the search for lower states, in our DFT code (144 atoms): 69 s on 8 vCPUs (AMD EPYC 9755).", "the free atom in r²SCAN, in our DFT code (1 atoms): 26 s on 8 vCPUs (AMD EPYC).", "the free atom in r²SCAN+rVV10, in our DFT code (1 atoms): 35 s on 8 vCPUs (AMD EPYC).", "the free atom in PBEsol, in our DFT code (1 atoms): 19 s on 8 vCPUs (AMD EPYC).", "the free atom in HSE06, in our DFT code (1 atoms): 29 s on 8 vCPUs (AMD EPYC).", "the free atom in DD-PBE0, in our DFT code (1 atoms): 71 s on 8 vCPUs (AMD EPYC 9755).", "the guest's own crystal, relaxed in r²SCAN, in our DFT code (2 atoms): 11 s on 8 vCPUs (AMD EPYC).", "the guest's own crystal, relaxed in r²SCAN+rVV10, in our DFT code (2 atoms): 11 s on 8 vCPUs (AMD EPYC).", "the guest's own crystal, relaxed in PBEsol, in our DFT code (2 atoms): 16 s on 8 vCPUs (AMD EPYC)."]}